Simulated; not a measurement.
{"formula": "BaSrCu2Sb2", "space_group": "P-3m1", "property": "optical response and colour of a metal", "method": {"name": "r²SCAN+rVV10", "program": "dft", "known_error": "In our tests on 21 metals, its reflectance near 633 nm missed the measured one by 4 percentage points in the median, but by 19 to 28 in copper, TiN and AuAl₂, and in an earlier test by 38 in VN."}, "notes": ["The spectrum is that of independent particles, without local fields or spin–orbit coupling. The free electrons' damping isn't calculated, but taken as 0.1 eV. The transitions between bands are smeared by 0.1 eV, and their lifetimes, which would smooth peaks and dips, are left out.", "A reflectance is a flat surface's at normal incidence, and the colour is that of its mirror reflection in daylight. They and ε are means over polarisations. The film is free-standing and has that mean ε, and the sunlight is AM1.5G. The sphere is far smaller than the wavelength, and a value for a range is a mean over photon energy.", "r²SCAN+rVV10 puts the filled d bands of Cu too high, so any transitions from them begin too low, in a true metal by some tenths of an eV."], "caution": "Some of these results are doubtful; see the notes after them.", "values": {"unscreened_plasma_energy_of_free_electrons_eV": null, "polarisation_of_plasmon_and_onset": "none, as they are those of the mean ε", "lowest_plasmon_eV": null, "interband_onset_eV": null, "reflectance_percent": {"450 nm": 43, "550 nm": 49, "633 nm": 48, "650 nm": 48}, "permittivity_at_633_nm": {"ε1": 16, "ε2": 19}, "interband_ε2": {"0.5 eV": 0.13, "0.75 eV": 0.01, "1 eV": 0.08, "1.25 eV": 0.59, "1.5 eV": 5.3, "2 eV": 19, "3 eV": 8.5, "5 eV": 5.7}, "colour_CIELAB": {"L*": 75, "a*": -4, "b*": 6, "C*": 7}, "sunlight_absorbed_by_an_opaque_piece_percent": 58, "daylight_through_a_10_nm_film_percent": 22, "width_of_hyperbolic_range_eV": 0.0, "absorption_of_a_small_sphere_in_water_um2_per_um3": {"400 to 700 nm": 14, "700 to 1350 nm": 0.87}, "mean_interband_ε2_from_800_to_2500_nm": 1.0}, "structure": {"cell": {"a": 4.533, "c": 9.151}, "sites": [["Ba", "1a", 0, 0, 0], ["Sr", "1b", 0, 0, 0.5], ["Cu", "2d", "1/3", "2/3", 0.265], ["Sb", "2d", "1/3", "2/3", 0.7391]], "relaxed_in": "r²SCAN+rVV10", "starting_structure": "a calculated one from the Open Quantum Materials Database"}, "ground_state": {"method": "r²SCAN+rVV10", "program": "dft", "energy_above_hull_meV_per_atom": 0, "magnetic_order": "none"}, "notes_on_the_results": {"notes": ["In this method it is a semimetal, whose few free carriers depend on how the Fermi level is smeared. Their plasma energy comes out about 0.7 eV (0.9 across c and 0.3 along c), which is too rough to count as a value, and the plasmon gets none either.", "Up to 8 eV, the mean ε₂ of the transitions between bands has local peaks of 20 at 2.2 eV, 11 at 3.8 eV and 8.2 at 5.6 eV. It is already over 1 at 0.3 eV, the lowest energy that is looked at, so no onset is given. But it falls under 1 higher up. Counting only energies below 5 eV, it stays there longest from 0.34 eV, and that stretch ends at 1.29 eV.", "At 633 nm, by axis, ε is 17 + 23i across c and 15 + 9.7i along c. Depending on the polarisation, it reflects 51% across c and 40% along c, a contrast of 11 points.", "The absorption of a small sphere of it in water has no strong, clear peak between 0.5 and 5 eV, but rises to 56 μm² per μm³ by 5 eV. The sphere's plasmon needs ε₁ near −3.5 and a small ε₂.", "From 4.05 eV to 4.99 eV, ε₁ is negative for one polarisation and positive for another, and that is the widest of several such stretches. But to count as hyperbolic it has to be larger in size than ε₂ in both, and no such range is 0.05 eV wide. Within that stretch it comes nearest at 4.68 eV, where ε is −2.0 + 6.6i across c and 2.9 + 4.3i along c.", "The remaining notes are on the crystal's structure and ground state.", "The ground state's bands, in r²SCAN+rVV10, touch or overlap only slightly, and that functional can close a real gap."]}, "run_times": {"this_property": ["r²SCAN+rVV10 single point with independent-particle optics (6 atoms, 450 k-points, 99 bands, k·p interpolation between the k-points): 67 s on 4 vCPUs (AMD EPYC)."]}}